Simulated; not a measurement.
{"series": "added O (1/2 for each (1×1) cell), on H-ended (100) faces of the class: group IV", "what_changes": "the material, and with it the slab's cell and thickness", "about": "These values are gathered from the members' own records, and the series may have further members that aren't given here. A pair of members is compared in the methods that have both. The methods disagree on it if two put it in opposite orders, each by more than any stated margin, and it's otherwise too close to tell if one is within that margin. Signs are counted likewise. A percentage is null where the mean size is within the margin. Agreement between methods doesn't show that they're right.", "quantities": [{"quantity": "the mean energy of 1/2 O₂(g) → O(surface), in eV", "methods_and_checks": ["r²SCAN+rVV10, on the lowest structures that a search on learned potentials and DFT's relaxations found. A mean or a change counts from the starting surface. RPBE, rev-vdW-DF2 and HSE06 are single points on the r²SCAN+rVV10 structures and lattice, and of those only rev-vdW-DF2 has dispersion. The cell keeps the untreated lattice, so a modified layer can be strained. Energies have no zero-point, thermal or spin–orbit terms, and none is a barrier. Against measurements, r²SCAN+rVV10 overbound atoms on metals by a mean 12% of their bonds (28% for halogens), where RPBE erred by 5%, and its shifts of levels were off by 38%. Both missed our marks. No binding energy was checked on a semiconductor."], "members": [{"member": "Ge(100)-(2×1), with one H on each dimer atom, at 3.1 per nm²", "note": "Back bonds broken in the cell: 1. Added atoms that lie beneath a neighbour: 0.", "r²SCAN+rVV10": -2.67, "RPBE": -2.36, "rev-vdW-DF2": -2.61, "HSE06": -2.57}, {"member": "Si₀.₅Ge₀.₅(100)-(2×1), with one H on each dimer atom, at 3.3 per nm²", "note": "Back bonds broken in the cell: 4. Added atoms that lie beneath a neighbour: 2.", "r²SCAN+rVV10": -3.86, "RPBE": -3.17, "rev-vdW-DF2": -3.66, "HSE06": -3.64}, {"member": "diamond(100)-(2×1), with one H on each dimer atom, at 7.9 per nm²", "note": "The added atoms lie on the surface, and break none of its back bonds.", "r²SCAN+rVV10": -1.87, "RPBE": -1.41, "rev-vdW-DF2": -1.85, "HSE06": -1.78}], "agreement": {"margin": 0.03, "all methods": {"on_each_member's_sign": {"agree": 3, "disagree": 0}, "on_each_pair's_order": {"agree": 3, "disagree": 0}}, "RPBE against r²SCAN+rVV10": {"on_each_member's_sign": {"agree": 3, "disagree": 0}, "on_each_pair's_order": {"agree": 3, "disagree": 0}, "mean_difference": 0.487, "mean_absolute_difference_as_percent_of_the_mean_size": 17.4, "mean_absolute_difference_in_changes_between_members_as_percent_of_their_mean_size": 19.1}, "rev-vdW-DF2 against r²SCAN+rVV10": {"on_each_member's_sign": {"agree": 3, "disagree": 0}, "on_each_pair's_order": {"agree": 3, "disagree": 0}, "mean_difference": 0.0933, "mean_absolute_difference_as_percent_of_the_mean_size": 3.3, "mean_absolute_difference_in_changes_between_members_as_percent_of_their_mean_size": 9.0}, "HSE06 against r²SCAN+rVV10": {"on_each_member's_sign": {"agree": 3, "disagree": 0}, "on_each_pair's_order": {"agree": 3, "disagree": 0}, "mean_difference": 0.137, "mean_absolute_difference_as_percent_of_the_mean_size": 4.9, "mean_absolute_difference_in_changes_between_members_as_percent_of_their_mean_size": 6.5}}}, {"quantity": "the rise of the vacuum level over the slab's inside, in eV", "methods_and_checks": [{"for": ["Ge(100)-(2×1), with one H on each dimer atom, at 3.1 per nm²", "Si₀.₅Ge₀.₅(100)-(2×1), with one H on each dimer atom, at 3.3 per nm²"], "about": "r²SCAN+rVV10, on the lowest structures that a search on learned potentials and DFT's relaxations found. A mean or a change counts from the starting surface. RPBE, rev-vdW-DF2 and HSE06 are single points on the r²SCAN+rVV10 structures and lattice, and of those only rev-vdW-DF2 has dispersion. The cell keeps the untreated lattice, so a modified layer can be strained. Energies have no zero-point, thermal or spin–orbit terms, and none is a barrier. Against measurements, r²SCAN+rVV10 overbound atoms on metals by a mean 12% of their bonds (28% for halogens), where RPBE erred by 5%, and its shifts of levels were off by 38%. Both missed our marks. No binding energy was checked on a semiconductor. A rebuilt layer's shift of levels depends on the structure that its search ended in, which all the methods share. In 76 such layers a second search moved it by a mean 22% (0.24 eV) in r²SCAN+rVV10, and by up to 2 eV, with a change of sign. It moved 78 plain overlayers' shifts by a mean 4%, and seven of those by 0.05 to 0.5 eV."}, {"for": ["diamond(100)-(2×1), with one H on each dimer atom, at 7.9 per nm²"], "about": "r²SCAN+rVV10, on the lowest structures that a search on learned potentials and DFT's relaxations found. A mean or a change counts from the starting surface. RPBE, rev-vdW-DF2 and HSE06 are single points on the r²SCAN+rVV10 structures and lattice, and of those only rev-vdW-DF2 has dispersion. The cell keeps the untreated lattice, so a modified layer can be strained. Energies have no zero-point, thermal or spin–orbit terms, and none is a barrier. Against measurements, r²SCAN+rVV10 overbound atoms on metals by a mean 12% of their bonds (28% for halogens), where RPBE erred by 5%, and its shifts of levels were off by 38%. Both missed our marks. No binding energy was checked on a semiconductor."}], "members": [{"member": "Ge(100)-(2×1), with one H on each dimer atom, at 3.1 per nm²", "r²SCAN+rVV10": 0.21, "RPBE": 0.17, "rev-vdW-DF2": 0.19, "HSE06": 0.25}, {"member": "Si₀.₅Ge₀.₅(100)-(2×1), with one H on each dimer atom, at 3.3 per nm²", "r²SCAN+rVV10": 0.06, "RPBE": 0.05, "rev-vdW-DF2": 0.06, "HSE06": 0.08}, {"member": "diamond(100)-(2×1), with one H on each dimer atom, at 7.9 per nm²", "r²SCAN+rVV10": 0.97, "RPBE": 0.93, "rev-vdW-DF2": 0.95, "HSE06": 1.05}], "agreement": {"margin": 0.03, "all methods": {"on_each_member's_sign": {"agree": 3, "disagree": 0}, "on_each_pair's_order": {"agree": 3, "disagree": 0}}, "RPBE against r²SCAN+rVV10": {"on_each_member's_sign": {"agree": 3, "disagree": 0}, "on_each_pair's_order": {"agree": 3, "disagree": 0}, "mean_difference": -0.03, "mean_absolute_difference_as_percent_of_the_mean_size": 7.3, "mean_absolute_difference_in_changes_between_members_as_percent_of_their_mean_size": 3.3}, "rev-vdW-DF2 against r²SCAN+rVV10": {"on_each_member's_sign": {"agree": 3, "disagree": 0}, "on_each_pair's_order": {"agree": 3, "disagree": 0}, "mean_difference": -0.0133, "mean_absolute_difference_as_percent_of_the_mean_size": 3.2, "mean_absolute_difference_in_changes_between_members_as_percent_of_their_mean_size": 2.2}, "HSE06 against r²SCAN+rVV10": {"on_each_member's_sign": {"agree": 3, "disagree": 0}, "on_each_pair's_order": {"agree": 3, "disagree": 0}, "mean_difference": 0.0467, "mean_absolute_difference_as_percent_of_the_mean_size": 11.3, "mean_absolute_difference_in_changes_between_members_as_percent_of_their_mean_size": 6.6}}}]}